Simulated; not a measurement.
{"formula": "Sr2CoGaO5", "space_group": "Cmc2_1", "property": "magnetic ground state among collinear orders", "method": {"name": "r²SCAN+U (U = 2.3 eV on Co)", "program": "dft", "known_error": "On oxides and halides with a U in our tests, it told rightly whether a magnet has a net moment or is an antiferromagnet in 158 of 184, missed measured ordered moments by 0.3 μB on average, and gave an order to 10 of 11 that really have none. Its competing phases and elements may have used any of our builds. Put on one zero, their energies agreed within 0.13 meV per atom in nine of ten, but about one magnetic run in fifty ended in another state."}, "notes": ["The moments are spins alone, and a site's is that within a sphere whose radius is about 0.4 of its atom's shortest bond.", "A label such as O1 counts that element's sites, in the structure's order.", "In our tests on oxides, the gap in r²SCAN with a U missed measured ones by 0.5 eV on average, and was about as often too wide as too narrow."], "caution": "Some of these results are doubtful; see the notes after them.", "structure": {"cell": {"a": 3.242, "b": 14.192, "c": 10.171}, "sites": [["Sr", "4a", 0, 0.1127, 0], ["Sr", "4a", 0, 0.1339, 0.3873], ["Co", "4a", 0, 0.2238, 0.6678], ["Ga", "4a", 0, 0.4414, 0.2322], ["O", "4a", 0, 0.0504, 0.6422], ["O", "4a", 0, 0.2875, 0.0441], ["O", "4a", 0, 0.3153, 0.298], ["O", "4a", 0, 0.349, 0.6859], ["O", "4a", 0, 0.5001, 0.3916]], "relaxed_in": "r²SCAN+U (U = 2.3 eV on Co)", "starting_structure": "a calculated one from the Alexandria database"}, "values": {"magnetic_order": "antiferromagnetic", "kind_of_order_is_decided_in_this_method": true, "net_moment_μB_per_formula_unit": 0.0, "site_moments_μB": {"Co": [2.8, -2.8], "O1": [0.03, -0.03], "O2": [0.27, -0.27], "O3": [0.15, -0.15], "O4": [0.34, -0.34]}, "list_of_orders": [{"order": "the ground state's order (spins opposed in none of the Co–Co pairs at 3.24 Å, all at 5.39 Å and all at 7.28 Å)", "energy_meV_per_magnetic_atom": -3.7}, {"order": "spins opposed in none of the Co–Co pairs at 3.24 Å, all at 5.39 Å and none at 7.28 Å", "energy_meV_per_magnetic_atom": -2.8}, {"order": "spins opposed in none of the Co–Co pairs at 3.24 Å, half at 5.39 Å and all at 7.28 Å", "energy_meV_per_magnetic_atom": -2.4}, {"order": "spins opposed in none of the Co–Co pairs at 3.24 Å, half at 5.39 Å and none at 7.28 Å", "energy_meV_per_magnetic_atom": -1.4}, {"order": "parallel spins", "energy_meV_per_magnetic_atom": 0}, {"order": "spins opposed in all of the Co–Co pairs at 3.24 Å, half at 5.39 Å and half at 7.28 Å", "energy_meV_per_magnetic_atom": 18.3}]}, "ground_state": {"method": "r²SCAN+U", "program": "dft", "energy_above_hull_meV_per_atom": 70}, "notes_on_the_results": {"notes": ["By their coarse meshes of k-points, the list's energies can be several meV off.", "Spins are parallel out to 3.24 Å, and opposed in all of the Co–Co pairs at 5.39 Å and in none at 6.48 Å. The spins form alternating (011) layers, 4.1 Å apart.", "This is the lowest state found from nine collinear starts. The list's distances and energies, per Co, are from rougher runs with fewer k-points, on the structure relaxed from parallel spins. With the full k-points, and relaxed only where that promised a gain, this state lies 3.7 meV per Co below parallel spins. Relaxing this order promised next to no gain, so its structure is the one to which the parallel start relaxed. The list leaves out further states, from −1.1 up.", "The electrons with a U may settle in several states, and this is the lowest that a search found in this cell."]}}